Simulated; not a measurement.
{"formula": "CsOH·2H2O", "space_group": "Pca2_1", "property": "point defect", "of": {"defect": "K on Cs's site", "site": ["Cs", "4a", 0.154, 0.4028, 0.3882]}, "method": {"name": "r²SCAN supercell at one k-point, searched from several starting structures in PBEsol, corrected for its size, and set against HSE06's band edges", "program": "VASP 6.6.1, with our DFT code for the band edges and the permittivity, and pydefect 0.10.1 for the correction", "known_error": "This sort of defect wasn't checked systematically, but donors' levels deeper than 0.1 eV were 0.4 eV from measured ones on average, and anion vacancies' 0.6 eV, and localised holes were up to 0.8 eV too deep; formation energies were 0.5 eV off for Schottky and Frenkel pairs, nearly all in halides, and a like calculation of neutral oxygen vacancies was 0.8 eV off."}, "notes": ["An electron that might trap itself beside it wasn't sought. Only the nearest neighbours are listed, so longer bonds may be left out. HSE06 often makes so wide a gap too narrow, by a few tenths of an eV or, in the widest, by over 2 eV, so levels may lie further from one edge or both than is given, and one just inside the true gap may be missed. The edges' error also passes into the formation energies of charged states, and of those with a shallow or localised carrier.", "The remaining notes are on the crystal's structure and ground state.", "The gap in r²SCAN is typically 20 to 30% too narrow, by our tests."], "caution": "Some of these results are doubtful; see the notes after them.", "structure": {"cell": {"a": 13.205, "b": 6.745, "c": 9.038}, "sites": [["Cs", "4a", 0.0797, 0.0623, 0], ["Cs", "4a", 0.154, 0.4028, 0.3882], ["O", "4a", 0.0093, 0.3114, 0.6728], ["O", "4a", 0.0597, 0.6843, 0.7395], ["O", "4a", 0.1255, 0.5251, 0.0047], ["O", "4a", 0.1448, 0.8955, 0.3614], ["O", "4a", 0.197, 0.1921, 0.6934], ["O", "4a", 0.2287, 0.8069, 0.6252], ["H", "4a", 0.0341, 0.7507, 0.2454], ["H", "4a", 0.0439, 0.5447, 0.7108], ["H", "4a", 0.0719, 0.5864, 0.0708], ["H", "4a", 0.108, 0.5795, 0.9071], ["H", "4a", 0.1267, 0.7213, 0.692], ["H", "4a", 0.1232, 0.2265, 0.686], ["H", "4a", 0.1777, 0.8663, 0.4588], ["H", "4a", 0.1962, 0.8669, 0.2844], ["H", "4a", 0.2051, 0.0529, 0.6644], ["H", "4a", 0.2246, 0.707, 0.0889]], "relaxed_in": "r²SCAN", "starting_structure": "a measured one from the Crystallography Open Database"}, "values": {"host_band_gap_eV": 6.43, "stable_charges": [1, 0], "transition_levels": [{"charges": "+1/0", "above_valence_band_eV": 1.82, "below_conduction_band_eV": 4.61, "kind": "hole localised at the defect"}], "formation_energy_with_fermi_level_at_valence_band_top_eV": {"+1": -1.57, "0": 0.24}, "formation_energy_with_fermi_level_in_mid_gap_eV": 0.24, "growth_for_these_energies": {"favours_the_defect": "most", "chemical_potentials_from_elements_at_0_K_eV": {"K": -2.42, "Cs": -2.43}, "in_equilibrium_with": ["solid CsOH·3H₂O from the Materials Project", "solid KOH·H₂O from the Materials Project"]}, "unpaired_electrons": {"+1": 1, "0": 0}, "capture_of_a_carrier": {"charge_before": 1, "captures": "electron", "zero_phonon_line_eV": 4.61, "relaxation_energy_eV": 2.29, "mean_phonon_energy_meV": 148, "huang_rhys_factor": null, "classical_barrier_to_nonradiative_capture_eV": 0.59, "emission_peak_if_radiative_eV": 2.33, "emission_width_at_300_K_eV": 1.37}}, "ground_state": {"method": "r²SCAN", "program": "our DFT code", "energy_above_hull_meV_per_atom": 0, "magnetic_order": "none"}, "notes_on_the_results": {"notes": ["Charges from +2 to −2 were calculated, in a supercell of 144 atoms whose images lie 11.3 Å apart. There, at one mean-value k-point, away from Γ, VASP relaxed 16 defect structures with PBEsol, and then, with r²SCAN, the best at each charge that the defect held. A relaxation stops, often at its first step in the second functional, once it is predicted to gain under 4 meV more in the first or 8 meV in the second, and that gain is counted. One that runs out of steps may have up to 50 meV left. The size correction (after Kumagai and Oba) uses a static permittivity of 6.6 to 10.0 by axis. Of two sites it is on the one that is lowest at a charge of 0, by 0.09 eV in PBEsol. Its other charges were started only there, and on another site its levels may differ.", "Aligned by the mean electrostatic potential, HSE06's valence-band top lies 0.82 eV below r²SCAN's, and its conduction-band bottom 0.25 eV above r²SCAN's, whose gap is 5.36 eV with the supercell's settings. Unless it is said below, a deep level stays put while those edges move, so its depth changes by that edge's shift.", "At the level (+1/0) the hole is localised on a single O (one with 3 Cs and 1 H neighbours). Its energy is taken from the orbital that it empties, in the distorted cell with that orbital filled, since r²SCAN would spread it out, and moves with the valence-band top from r²SCAN to HSE06.", "At a charge of 0, it has 10 O at 2.73 to 3.69 Å and 14 H at 2.85 to 3.60 Å, where Cs had 15 H at 2.97 to 3.62 Å and 10 O at 3.00 to 3.60 Å (of which 1 H is now 3.67 Å away). At a charge of +1 the defect has the localised hole. 90% of its orbital is on one O. The O's bond to H, of 0.97 Å, lengthens by 0.56 Å, and its 3 bonds to Cs, of 3.21 to 3.52 Å, change by between −0.12 and +0.39 Å. The O moves 0.24 Å relative to those neighbours. A bond forms between one H and one O, which close from 1.95 to 1.02 Å.", "At a charge of +1 the defect can capture an electron from the conduction-band bottom, which frees 4.61 eV. The atoms then move, by 5.8 amu^½ Å in mass-weighted distance, and give 2.29 eV to phonons, so the emission peaks at 2.33 eV. Of that relaxation, 0.46 eV is the correction for the cell's size, mostly for the ions' polarisation beyond it. The motion and its forces are only those within the cell. By the forces that set off that motion, the phonons' mean energy is 148 meV, and so the Huang–Rhys factor is 15. That makes the band 1.37 eV wide at half its height in the cold, and 1.37 eV at 300 K. The two states' parabolas cross 0.59 eV up, which is the classical barrier to capture without light. Any error in HSE06's gap passes into these energies. Stiff modes rule the phonons' mean energy, and far softer ones the atoms' motion, so that Huang–Rhys factor can't be trusted. In our tests in GaN, this method's emission peaks were 0.15 to 0.9 eV too low.", "By this method a hole also traps itself in the perfect crystal, by 1.66 eV, so no more than the rest of its depth binds it to the defect.", "H₂ and O₂ are taken as no richer than at 1000 K and 1 bar, and all else is at 0 K. With the Fermi level less than 1.57 eV above the valence-band top its energy is below zero, so it would form until it had pushed the Fermi level back."]}, "run_times": {"this_property": ["Our DFT code, r²SCAN single point (72 atoms, 12 k-points): 23 s on 16 vCPUs (Intel Xeon).", "Our DFT code, HSE06 single point (72 atoms, 8 k-points): 76 s on 32 vCPUs (AMD EPYC).", "Our DFT code, r²SCAN single point with band energies (72 atoms, 32 k-points, bands at 4 k-points): 21 s on 16 vCPUs (Intel Xeon).", "Our DFT code, r²SCAN DFPT Γ-point phonons, permittivity and Born charges with their ground state (72 atoms, 12 k-points, further k-points of its own for the field's response): 4.8 min on 16 vCPUs (Intel Xeon).", "pydefect, finite-size charge corrections, 20 runs: 2 to 6 s each on 4 vCPUs (AMD EPYC), summing to 72 s.", "Its runs, timed or not, include those on the perfect crystal, and any on an element, but not those behind its hull of competing phases."]}}